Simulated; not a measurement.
{"formula": "Mg2Ni3Sn", "space_group": "R-3m", "property": "electric field gradients and quadrupole couplings", "method": {"name": "r²SCAN", "program": "our DFT code", "known_error": "In our tests on 74 crystals, 83 quadrupole couplings of various elements lay typically 10% from the measured ones, and within 25% four times in five, though small ones can be far off."}, "notes": ["The gradients are for atoms at rest. Vzz is the tensor's principal value of largest size. A coupling is the size of eQVzz/h, for the isotope's tabulated quadrupole moment Q (Stone, IAEA, INDC(NDS)-0833, 2021).", "Spin–orbit coupling is left out, which can move the gradients at and beside Sn. In our tests it moved some heavy elements' by next to nothing, and Bi's in Bi₂Se₃ by over half.", "The gradient at Ni is less sure than the known error says. In our repeats of gradients over 0.3 × 10²¹ V/m² that passed our other checks, our DFT code's and VASP's sizes differed by over a quarter at 17 of 48 sites of Ni and 12 of 44 of Ir, against 4% of all others."], "caution": "Some of these results are doubtful; see the notes after them.", "structure": {"cell": {"a": 5.086, "c": 12.048}, "sites": [["Mg", "6c", 0, 0, 0.3799], ["Ni", "9d", 0.5, 0, 0.5], ["Sn", "3a", 0, 0, 0]], "relaxed_in": "r²SCAN", "starting_structure": "a calculated one from the Alexandria database"}, "values": {"sites": {"Mg": {"Vzz_1e21_V_per_m2": -0.23, "asymmetry": 0.0, "Vzz_axis": "along c (towards a neighbouring Mg)", "isotope": "25Mg", "quadrupole_coupling_size_MHz": 1.1, "highest_NQR_line_MHz": 0.33}, "Ni": {"Vzz_1e21_V_per_m2": -3.24, "asymmetry": 0.47, "isotope": "61Ni", "quadrupole_coupling_size_MHz": 12.7, "highest_NQR_line_MHz": 6.56}, "Sn": {"Vzz_1e21_V_per_m2": -16.5, "asymmetry": 0.0}}}, "ground_state": {"method": "r²SCAN", "program": "our DFT code", "energy_above_hull_meV_per_atom": 33, "magnetic_order": "none"}, "notes_on_the_results": {"notes": ["At Ni and Sn, a coarser mesh of k-points may change the gradient by up to a quarter, or by 0.04 × 10²¹ V/m² where it is small.", "The remaining notes are on the crystal's structure and ground state.", "Another structure of this formula, one from OQMD in space group P6_3/mmc, lies 26 meV per atom below the crystal."]}, "run_times": {"this_property": ["Our DFT code, r²SCAN single point with electric field gradients (6 atoms, 17×17×17 k-mesh): 18 s on 16 vCPUs (Intel Xeon).", "Our DFT code, r²SCAN single point with electric field gradients (6 atoms, 13×13×13 k-mesh): 38 s on 4 vCPUs (Intel Xeon).", "Together these used 7.3 vCPU-minutes."]}}